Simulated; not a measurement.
{"formula": "LuYO3", "space_group": "C2", "property": "electronic permittivity and Born charges", "method": {"name": "HSE06 perturbation theory, with the ions held, on the structure from r²SCAN", "program": "dft", "known_error": "In our tests of HSE06 on 19 crystals without moments, the electronic permittivity was typically 2% from the measured one, and at worst 35% too low."}, "notes": ["The indices and the reflectance, at normal incidence, hold well below the gap and above the vibrations, and the polarisability is by Clausius and Mossotti's relation. A single permittivity is a mean over directions, and the single index and the reflectance follow from the mean electronic permittivity. The principal indices are listed lowest first, and the birefringence is their spread.", "Tensors have x along a and y in the plane of a and b, and a Born tensor is that of the atom at its site's listed position, with a row for each direction of the field. An element's sites are numbered in the structure's order.", "The structure's stability wasn't tested in HSE06.", "The remaining notes are on the crystal's structure and ground state.", "The gap in r²SCAN is typically 20 to 30% too narrow, by our tests."], "caution": "Some of these results are doubtful; see the notes after them.", "values": {"electronic_permittivity": 3.58, "refractive_index": 1.89, "principal_refractive_indices": [1.893, 1.893, 1.894], "birefringence": 0.002, "reflectance_below_the_gap": 0.095, "electronic_polarisability_Å3_per_formula_unit": 7.95, "electronic_permittivity_tensor": [[3.59, 0, 0], [0, 3.58, 0], [0, 0, 3.59]], "born_charges_e": [{"site": "Lu1", "mean": 3.52, "tensor": [[3.25, 0, -0.13], [0, 3.38, 0], [-0.08, 0, 3.92]]}, {"site": "Lu2", "mean": 3.51, "tensor": [[3.96, 0, -0.1], [0, 3.35, 0], [-0.15, 0, 3.22]]}, {"site": "Lu3", "mean": 3.52, "tensor": [[3.41, 0.22, -0.07], [0.26, 3.76, -0.28], [-0.07, -0.25, 3.38]]}, {"site": "Lu4", "mean": 3.51, "tensor": [[3.56, 0.27, 0.2], [0.23, 3.45, 0.23], [0.2, 0.27, 3.53]]}, {"site": "Lu5", "mean": 3.52, "tensor": [[3.53, 0.27, 0.18], [0.23, 3.47, 0.24], [0.18, 0.28, 3.55]]}, {"site": "Y1", "mean": 3.62, "tensor": [[3.35, 0, -0.14], [0, 3.46, 0], [-0.09, 0, 4.05]]}, {"site": "Y2", "mean": 3.62, "tensor": [[4.0, 0, -0.08], [0, 3.48, 0], [-0.12, 0, 3.37]]}, {"site": "Y3", "mean": 3.74, "tensor": [[3.33, 0.59, 0.02], [0.59, 3.72, 0.01], [-0.02, -0.04, 4.19]]}, {"site": "Y4", "mean": 3.74, "tensor": [[4.19, 0.04, -0.01], [-0.01, 3.72, -0.59], [0.03, -0.59, 3.33]]}, {"site": "Y5", "mean": 3.62, "tensor": [[3.51, -0.26, -0.05], [-0.29, 3.82, 0.27], [-0.05, 0.23, 3.54]]}, {"site": "O1", "mean": -2.38, "tensor": [[-2.32, 0.35, -0.06], [0.24, -2.63, 0.04], [-0.02, -0.02, -2.2]]}, {"site": "O2", "mean": -2.39, "tensor": [[-2.22, 0, -0.02], [0.04, -2.63, 0.24], [-0.06, 0.35, -2.31]]}, {"site": "O3", "mean": -2.41, "tensor": [[-2.32, -0.33, -0.06], [-0.24, -2.64, -0.05], [-0.02, -0.01, -2.27]]}, {"site": "O4", "mean": -2.4, "tensor": [[-2.25, 0.01, -0.02], [-0.04, -2.64, -0.24], [-0.05, -0.33, -2.32]]}, {"site": "O5", "mean": -2.4, "tensor": [[-2.28, 0.09, -0.14], [0.14, -2.25, 0.2], [-0.18, 0.11, -2.69]]}, {"site": "O6", "mean": -2.43, "tensor": [[-2.69, -0.13, -0.18], [-0.21, -2.28, -0.15], [-0.15, -0.1, -2.31]]}, {"site": "O7", "mean": -2.39, "tensor": [[-2.68, 0.13, -0.19], [0.24, -2.24, 0.13], [-0.14, 0.07, -2.24]]}, {"site": "O8", "mean": -2.41, "tensor": [[-2.28, -0.07, -0.14], [-0.14, -2.27, -0.25], [-0.19, -0.15, -2.68]]}, {"site": "O9", "mean": -2.4, "tensor": [[-2.67, -0.18, 0.23], [-0.19, -2.29, 0.1], [0.13, 0.06, -2.24]]}, {"site": "O10", "mean": -2.4, "tensor": [[-2.23, -0.07, 0.13], [-0.12, -2.29, 0.19], [0.23, 0.18, -2.68]]}, {"site": "O11", "mean": -2.39, "tensor": [[-2.23, 0.09, 0.14], [0.15, -2.31, -0.21], [0.25, -0.19, -2.62]]}, {"site": "O12", "mean": -2.39, "tensor": [[-2.63, 0.19, 0.25], [0.2, -2.31, -0.17], [0.15, -0.1, -2.22]]}]}, "structure": {"cell": {"a": 14.822, "b": 10.485, "c": 10.481, "beta": 135}, "sites": [["Lu", "2a", 0, 0, 0], ["Lu", "2a", 0, 0.4987, 0], ["Lu", "4c", 0.2181, 0.4671, 0.9683], ["Lu", "4c", 0.249, 0.2171, 0.2156], ["Lu", "4c", 0.2491, 0.717, 0.2806], ["Y", "2b", 0, 0.4357, 0.5], ["Y", "2b", 0, 0.9343, 0.5], ["Y", "4c", 0.0009, 0.217, 0.7515], ["Y", "4c", 0.0024, 0.7175, 0.7549], ["Y", "4c", 0.2187, 0.9671, 0.4684], ["O", "4c", 0.0994, 0.3477, 0.9925], ["O", "4c", 0.0989, 0.8472, 0.2039], ["O", "4c", 0.101, 0.0886, 0.4936], ["O", "4c", 0.1016, 0.5882, 0.7109], ["O", "4c", 0.1278, 0.5756, 0.2768], ["O", "4c", 0.1299, 0.3566, 0.4793], ["O", "4c", 0.1302, 0.0733, 0.9791], ["O", "4c", 0.1323, 0.8589, 0.785], ["O", "4c", 0.1407, 0.1195, 0.2578], ["O", "4c", 0.1422, 0.8123, 0.5228], ["O", "4c", 0.1442, 0.616, 0.0255], ["O", "4c", 0.1454, 0.316, 0.7663]], "relaxed_in": "r²SCAN", "starting_structure": "a guess, made by putting other elements into another crystal's structure, and relaxing or resizing it with learned potentials"}, "ground_state": {"method": "r²SCAN", "program": "dft", "energy_above_hull_meV_per_atom": 3, "magnetic_order": "none"}, "notes_on_the_results": {"notes": ["Those differ slightly, which adds to the error of any difference between the runs, and can by itself fail a check.", "The field's k-mesh was a little too coarse. So HSE06's response is corrected by two thirds of the change that r²SCAN shows from that mesh to a converged one, since HSE06's electronic permittivity changed by about that share in our tests. Uncorrected, the mean electronic permittivity is 3.54."]}, "run_times": {"this_property": ["HSE06 single point (40 atoms, 4 k-points): 44 s on 16 vCPUs (AMD EPYC).", "HSE06 DFPT permittivity and Born charges with their ground state (40 atoms, 4 k-points): 28 min on 16 vCPUs (AMD EPYC).", "r²SCAN DFPT permittivity and Born charges with their ground state (40 atoms, 4 k-points): 3.1 min on 16 vCPUs (AMD EPYC).", "r²SCAN DFPT permittivity and Born charges with their ground state (40 atoms, 24 k-points, further k-points of its own for the field's response): 73 s on 16 vCPUs (AMD EPYC).", "Together these used 8.9 vCPU-hours."]}}